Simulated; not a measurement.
{"formula": "BaTiO3", "space_group": "Amm2", "property": "dielectric response", "method": {"name": "r²SCAN perturbation theory, at 0 K", "program": "dft"}, "notes": ["The indices and the reflectance, at normal incidence, hold well below the gap and above the vibrations, and the polarisability is by Clausius and Mossotti's relation. A single permittivity is a mean over directions, and the single index and the reflectance follow from the mean electronic permittivity. The principal indices are listed lowest first, and the birefringence is their spread.", "Tensors have x along a and y in the plane of a and b, and a Born tensor is that of the atom at its site's listed position, with a row for each direction of the field. An element's sites are numbered in the structure's order.", "The listed frequencies are harmonic, at Γ and transverse, with each degenerate set given once, and a negative one is imaginary. Stability away from Γ wasn't calculated.", "The remaining notes are on the crystal's structure and ground state.", "The gap in r²SCAN is typically 20 to 30% too narrow, by our tests."], "structure": {"cell": {"a": 3.963, "b": 5.716, "c": 5.749}, "sites": [["Ba", "2a", 0, 0, 0], ["Ti", "2b", 0.5, 0, 0.4844], ["O", "2a", 0, 0, 0.5181], ["O", "4e", 0.5, 0.243, 0.2713]], "relaxed_in": "r²SCAN", "starting_structure": "a measured one from the Crystallography Open Database"}, "values": {"static_permittivity": null, "electronic_permittivity": 5.29, "ionic_permittivity": null, "refractive_index": 2.3, "principal_refractive_indices": [2.22, 2.315, 2.364], "birefringence": 0.145, "reflectance_below_the_gap": 0.155, "electronic_polarisability_Å3_per_formula_unit": 9.15, "static_permittivity_tensor": null, "electronic_permittivity_tensor": [[5.59, 0, 0], [0, 5.36, 0], [0, 0, 4.93]], "born_charges_e": [{"site": "Ba", "mean": 2.76, "tensor": [[2.71, 0, 0], [0, 2.82, 0], [0, 0, 2.77]]}, {"site": "Ti", "mean": 6.03, "tensor": [[6.68, 0, 0], [0, 6.19, 0], [0, 0, 5.23]]}, {"site": "O1", "mean": -3.1, "tensor": [[-5.38, 0, 0], [0, -1.93, 0], [0, 0, -1.97]]}, {"site": "O2", "mean": -2.85, "tensor": [[-2.0, 0, 0], [0, -3.54, 1.47], [0, 1.24, -3.01]]}], "infrared_active_frequencies_cm-1": [-74, 168, 171, 175, 281, 291, 308, 328, 471, 484, 545], "permittivity_that_each_adds": null, "other_optical_frequencies_cm-1": [304], "highest_polar_longitudinal_frequency_cm-1": 720}, "measured": ["The measured highest zone-centre phonon that isn't an LO mode is 532 cm⁻¹ (quoted by Mahmoud et al., Physical Review B, 2014).", "A measured frequency includes anharmonicity, which a harmonic one leaves out, and a mode that the measurement doesn't see can lie higher.", "Measured on BaTiO3 (P4mm): electronic permittivity 5.8 (square of refractive index).", "Measured on BaTiO3 (tetragonal perovskite, P4mm): electronic permittivity 5.3 (single crystal, ellipsometry).", "Measured on BaTiO3 (P4mm): electronic permittivity 5.76 (square of refractive index).", "Measured: refractive index 2.395 (orthorhombic, at 589 nm, least principal value).", "Measured: size of the birefringence 0.115 (orthorhombic, single crystal, 273 K, n_a - n_b, orthorhombic axes, a polar)."], "ground_state": {"method": "r²SCAN", "program": "dft", "energy_above_hull_meV_per_atom": 0, "magnetic_order": "none"}, "notes_on_the_results": {"notes": ["The static permittivity is too unsure to count as a result. A vibration at Γ is imaginary, at 74i cm⁻¹, so in r²SCAN the crystal would distort, unless zero-point motion or heat holds it. The ions' response holds only at a minimum. Moving the atoms along the vibration at 74i cm⁻¹ would lower the space group to Cm. From the electrons and the real vibrations alone, the static permittivity would be 8.73 along a, 35.8 along b and 22.0 along c, with a mean of 22.2.", "The lowest optical vibration's kinetic energy is 53% O and 47% Ti, and the highest one's 99% O.", "By site, the lowest vibration's kinetic energy is 47% Ti, 33% O1 and 20% O2."], "on_the_method": {"known_error": "In our tests against measurements, in r²SCAN, electronic permittivities over 5, in transition metals' compounds, were typically 16% too high (12 crystals)."}}, "run_times": {"this_property": ["r²SCAN DFPT Γ-point phonons, permittivity and Born charges with their ground state (5 atoms, 128 k-points, 128-point k-mesh for the field's response in a reduced basis): 3.0 min on 4 vCPUs (AMD EPYC)."]}}